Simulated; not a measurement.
{"material": "amorphous Hf₅₂Ta₄₈ oxide", "family": "amorphous high-κ oxides", "design": {"base": "Ta", "second": "Hf", "second_percent": 52, "third": null, "third_percent": 0, "fourth": null, "fourth_percent": 0, "nitrogen": 0}, "nominal_atomic_percent": {"Hf": 16.05, "O": 69.14, "Ta": 14.81}, "method": "One cell of this glass, which learned potentials quenched from the melt and DFT then relaxed. One cell's values scatter about the glass's. Springs kept the hot anions from pairing. So fast a quench leaves more disorder than a real glass has, and the composition may really crystallise or unmix. VASP then calculated the cells in r²SCAN+rVV10 at one k-point, without spin. A cell counts as relaxed if no force is over 0.15 eV/Å. A learned potential proposes how the ions follow a strain or a field, and directions in which it slides are pinned. That can leave one cell's modulus a fifth too high. The moduli are Voigt's averages, an upper bound. Neighbours are counted within 1.32 times the cation's usual distance to its three nearest anions, and their means are over the cations. The mean bond length averages each kind of bond's median. The formation energy is from the elements' crystals and molecules, whose runs had their own cutoff and k-meshes, with no correction. The electrons' responses are plain r²SCAN's. The spectrum is of independent electrons on a finer mesh, with the empty bands raised by HSE06's shift. Tauc's line is fitted where α is 30,000 to 200,000 per cm, and no gap is given where it ends well below the cells' lowest transitions. The index is at 633 nm, from ε∞ in a finite field, with that spectrum's dispersion.", "check_against_measurements": {"summary": "Against measurements on dense films and bulk glasses of oxides and oxynitrides, this method's mean error, and its root-mean-square error in a change, were: density 1% low and 5% (45 cases); Young's modulus 18% low and 21% (29 cases); index 1% high and 3% (34 cases); dielectric constant κ 3% low and 37% (76 cases); Tauc gap 13% low and 23% (31 cases, and 1 with no value). Over amorphous materials of all sorts, they were 1% high and 2% for 50 bond lengths, and 1% high and 13% for 53 coordination numbers. No formation energy or thermal conductivity was compared.", "properties": {"density": {"bar": "met", "least_change_taken_as_resolved": "12%"}, "Young's modulus": {"bar": "missed, with an error in a change of 21% (23% among films), against a bar of 11% and 64% for predicting no change", "least_change_taken_as_resolved": "26%"}, "refractive index": {"bar": "missed, with an error in a change of 4.1% among films, against a bar of 3.5% and 19% for predicting no change", "least_change_taken_as_resolved": "7%"}, "dielectric constant κ": {"bar": "missed, with an error in a change of 37% (45% among films), against a bar of 15% and 90% for predicting no change", "least_change_taken_as_resolved": "57%"}, "Tauc gap": {"bar": "missed, with an error in a change of 23%, against a bar of 9% and 39% for predicting no change", "least_change_taken_as_resolved": "26%"}, "mean bond length": {"bar": "missed, with an error in a change of 2.7% among films, against a bar of 2% and 22% for predicting no change", "least_change_taken_as_resolved": "4%"}, "mean coordination number": {"bar": "missed, with an error in a change of 13% (15% among films), against a bar of 10% and 69% for predicting no change", "least_change_taken_as_resolved": "17%"}}}, "atoms_in_the_cell": {"Hf": 16, "O": 67, "Ta": 14}, "density_g_per_cm3": 8.366, "youngs_modulus_gpa": 116.766, "mean_coordination": 6.1, "mean_bond_length_angstrom": 2.049, "formation_energy_ev_per_atom": -3.394, "static_dielectric_constant": 18.055, "refractive_index": 2.081, "tauc_gap_ev": 4.856, "bulk_modulus_gpa": 88.506, "shear_modulus_gpa": 45.608, "electronic_dielectric_constant": 4.182, "hse06_gap_between_levels_at_gamma_ev": 4.856, "failures": [], "structure_from_the_learned_potential": {"cubic_cell_side_angstrom": 10.864, "positions_angstrom": {"Hf": [[0.832, 1.356, 6.501], [2.771, 10.77, 1.409], [5.287, 4.452, 7.661], [8.891, 5.367, 4.552], [0.743, 7.24, 4.058], [10.71, 3.646, 0.77], [4.458, 9.274, 9.45], [0.88, 9.115, 7.621], [5.204, 1.245, 8.125], [8.913, 1.814, 3.946], [0.932, 3.328, 3.902], [3.723, 9.281, 6.139], [7.617, 10.757, 10.087], [0.092, 10.842, 10.217], [6.063, 3.033, 4.726], [8.841, 6.265, 1.358]], "O": [[1.774, 3.904, 10.532], [7.116, 7.267, 7.732], [3.366, 2.117, 8.447], [6.116, 3.651, 0.864], [4.327, 1.237, 1.623], [4.028, 5.539, 1.073], [2.084, 0.961, 10.65], [5.479, 2.736, 6.649], [5.306, 0.303, 9.886], [3.371, 4.923, 7.612], [3.081, 10.238, 3.384], [10.519, 5.149, 8.745], [7.217, 0.724, 8.121], [8.778, 4.285, 0.382], [6.792, 6.373, 0.636], [9.742, 1.964, 6.966], [1.83, 5.555, 5.024], [10.59, 10.393, 6.472], [7.806, 1.058, 5.477], [4.937, 7.291, 9.472], [7.572, 6.998, 4.963], [10.105, 2.966, 2.585], [8.198, 9.356, 6.363], [0.512, 8.874, 9.638], [2.19, 2.548, 5.337], [1.913, 7.013, 2.378], [9.27, 10.406, 0.421], [5.345, 8.842, 5.024], [1.091, 0.445, 8.381], [10.781, 5.801, 0.531], [5.768, 5.113, 5.777], [8.92, 0.022, 3.139], [10.717, 2.104, 10.353], [10.061, 7.051, 5.391], [7.599, 5.381, 2.799], [6.759, 10.694, 1.191], [10.818, 1.584, 4.618], [9.328, 10.689, 8.858], [1.854, 8.161, 5.753], [5.729, 3.008, 9.123], [6.621, 5.214, 9.074], [6.978, 2.028, 2.993], [0.882, 3.087, 7.777], [0.172, 9.018, 3.548], [1.835, 6.722, 10.313], [8.507, 3.377, 8.596], [9.958, 7.896, 7.959], [3.518, 9.383, 0.28], [8.016, 3.545, 4.759], [5.092, 4.028, 3.315], [10.174, 5.946, 3.102], [2.492, 0.069, 5.899], [2.06, 1.834, 2.863], [7.494, 1.837, 10.737], [4.842, 1.413, 4.501], [8.919, 7.035, 10.189], [5.184, 6.684, 3.265], [8.93, 8.146, 1.933], [4.151, 7.141, 6.339], [1.247, 6.901, 7.873], [0.725, 10.288, 1.299], [4.9, 10.23, 7.445], [8.732, 5.372, 6.736], [2.882, 9.03, 8.062], [6.693, 9.018, 9.77], [10.49, 4.13, 5.408], [1.385, 4.328, 2.134]], "Ta": [[0.004, 6.832, 9.582], [6.794, 7.117, 9.655], [2.163, 5.776, 1.04], [7.364, 3.639, 10.05], [5.678, 7.003, 4.976], [1.811, 2.396, 9.396], [3.075, 1.05, 4.255], [6.131, 1.512, 1.404], [8.649, 7.577, 6.665], [5.699, 5.196, 1.985], [9.914, 9.699, 2.195], [8.687, 0.262, 6.956], [9.874, 3.956, 7.371], [2.468, 6.253, 6.631]]}}, "structure_relaxed_by_dft": {"cubic_cell_side_angstrom": 10.865, "positions_angstrom": {"Hf": [[0.839, 1.368, 6.498], [2.766, 10.736, 1.407], [5.305, 4.476, 7.674], [8.892, 5.372, 4.537], [0.752, 7.238, 4.056], [10.709, 3.646, 0.771], [4.461, 9.277, 9.439], [0.88, 9.127, 7.609], [5.209, 1.255, 8.133], [8.926, 1.811, 3.928], [0.933, 3.34, 3.898], [3.72, 9.306, 6.123], [7.632, 10.753, 10.089], [0.104, 10.844, 10.213], [6.096, 2.971, 4.758], [8.845, 6.259, 1.347]], "O": [[1.774, 3.916, 10.529], [7.127, 7.271, 7.734], [3.355, 2.109, 8.412], [6.131, 3.631, 0.889], [4.32, 1.191, 1.712], [4.026, 5.493, 1.102], [2.11, 0.955, 10.658], [5.557, 2.755, 6.694], [5.296, 0.329, 9.906], [3.382, 4.936, 7.603], [3.044, 10.219, 3.394], [10.512, 5.16, 8.724], [7.217, 0.719, 8.132], [8.783, 4.28, 0.387], [6.78, 6.362, 0.635], [9.737, 1.973, 6.957], [1.834, 5.552, 5.011], [10.586, 10.412, 6.476], [7.786, 1.097, 5.485], [4.933, 7.29, 9.437], [7.573, 7.003, 4.955], [10.091, 2.976, 2.587], [8.2, 9.366, 6.346], [0.505, 8.88, 9.632], [2.185, 2.548, 5.329], [1.917, 7.006, 2.38], [9.282, 10.43, 0.423], [5.344, 8.858, 5.022], [1.092, 0.461, 8.385], [10.785, 5.795, 0.52], [5.763, 5.135, 5.798], [8.91, 0.01, 3.15], [10.735, 2.104, 10.357], [10.07, 7.034, 5.383], [7.602, 5.391, 2.794], [6.772, 10.677, 1.182], [10.819, 1.589, 4.625], [9.34, 10.697, 8.854], [1.847, 8.167, 5.756], [5.711, 3.018, 9.148], [6.636, 5.217, 9.088], [6.975, 1.971, 3.007], [0.865, 3.088, 7.787], [0.164, 9.013, 3.549], [1.835, 6.739, 10.313], [8.497, 3.387, 8.598], [9.963, 7.899, 7.941], [3.528, 9.36, 0.276], [8.027, 3.549, 4.72], [5.142, 4.0, 3.35], [10.172, 5.96, 3.084], [2.463, 0.072, 5.883], [2.03, 1.844, 2.848], [7.5, 1.823, 10.739], [4.831, 1.386, 4.571], [8.916, 7.035, 10.178], [5.175, 6.665, 3.275], [8.936, 8.144, 1.898], [4.14, 7.176, 6.336], [1.259, 6.921, 7.887], [0.732, 10.269, 1.292], [4.891, 10.245, 7.454], [8.716, 5.373, 6.72], [2.878, 9.047, 8.055], [6.679, 9.027, 9.771], [10.49, 4.133, 5.398], [1.375, 4.327, 2.131]], "Ta": [[0.01, 6.843, 9.569], [6.795, 7.122, 9.661], [2.16, 5.769, 1.03], [7.349, 3.626, 10.066], [5.674, 7.013, 4.988], [1.813, 2.396, 9.396], [3.061, 1.052, 4.232], [6.121, 1.49, 1.405], [8.648, 7.578, 6.644], [5.709, 5.187, 2.014], [9.911, 9.697, 2.19], [8.685, 0.27, 6.954], [9.865, 3.955, 7.362], [2.467, 6.258, 6.628]]}}, "run_times": ["melt and quench on the learned potential PET-MAD-S 1.6, 6 runs (97 to 104 atoms): 7,103 to 10,073 s each on 4 vCPUs (AMD EPYC).", "r²SCAN+rVV10 relaxation in VASP, 6 runs (97 to 104 atoms): 441 to 1,561 s each on 16 vCPUs (AMD EPYC, Intel Xeon).", "r²SCAN response to a field in VASP, 4 runs (97 to 104 atoms): 885 to 1,838 s each on 16 vCPUs (AMD EPYC, Intel Xeon).", "r²SCAN+rVV10 force constants in VASP, 4 runs (97 to 104 atoms): 678 to 905 s each on 16 vCPUs (AMD EPYC).", "r²SCAN+rVV10 elastic constants in VASP, 6 runs (97 to 104 atoms): 747 to 1,213 s each on 16 vCPUs (AMD EPYC, Intel Xeon).", "HSE06 levels in VASP, 4 runs (97 to 104 atoms): 190 to 305 s each on 16 vCPUs (Intel Xeon).", "r²SCAN optical spectrum in VASP, 4 runs (97 to 104 atoms): 444 to 623 s each on 16 vCPUs (Intel Xeon)."]}